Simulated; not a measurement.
{"formula": "Rb2VSe2S", "space_group": "C2/m", "property": "effective masses", "method": {"name": "r²SCAN+rVV10 without spin–orbit coupling or phonons, as the bare bands' conductivity masses, averaged over each edge's carriers at 300 K", "program": "The DFT code and BoltzTraP2 26.3.1"}, "notes": ["A carrier's mass is the harmonic mean over directions.", "The distance to the next band is the least at one k-point, among the states within 0.1 eV of the edge.", "Values are capped at 50 mₑ. A heavier mass is only rough, and the interpolation's noise can make it far too light.", "Coordinates of k are in the reciprocal axes of the conventional cell."], "caution": "Some of these results are doubtful; see the notes after them.", "values": {"electron_mass_mₑ": 2.7, "electron_masses_by_direction_mₑ": {"at 21° from [101]": 1.5, "along [10−1]": 3.4, "along b": 6.6}, "electron_density_of_states_mass_mₑ": 2.7, "effective_density_of_conduction_states_at_300_K_per_cm3": 1.1e+20, "conduction_bottom_at": "Γ", "distance_to_the_next_conduction_band_eV": 0.47, "hole_mass_mₑ": 4.4, "hole_masses_by_direction_mₑ": {"along b": 1.6, "at 2° from c": 27, "at 2° from the normal to the bc plane": "over 50"}, "hole_density_of_states_mass_mₑ": 8.6, "effective_density_of_valence_states_at_300_K_per_cm3": 6.3e+20, "valence_top_at": "zone-boundary point k = (0.5, 0.5, −0.5)", "distance_to_the_next_valence_band_eV": 0.94}, "structure": {"cell": {"a": 13.626, "b": 7.042, "c": 9.842, "beta": 126.2}, "sites": [["Rb", "4i", 0.0835, 0, 0.3522], ["Rb", "4i", 0.2878, 0, 0.1796], ["V", "4i", 0.3971, 0, 0.839], ["Se", "4i", 0.2057, 0, 0.7724], ["Se", "4i", 0.3974, 0, 0.6082], ["S", "4g", 0, 0.2498, 0]], "relaxed_in": "r²SCAN+rVV10", "starting_structure": "a calculated one from the Open Quantum Materials Database"}, "ground_state": {"method": "r²SCAN+rVV10", "program": "dft", "energy_above_hull_meV_per_atom": 5, "magnetic_order": "none"}, "notes_on_the_results": {"notes": ["Holes, whose edge lies at the zone-boundary point k = (0.5, 0.5, −0.5): 1.58 mₑ along b, 27.4 at 2° from c and 160 at 2° from the normal to the bc plane, with a harmonic mean of 4.43. Their density-of-states mass, with all bands and valleys, is 8.62 mₑ. At the edge's own wavevector, the next band lies 1.10 eV lower. Among the states within 0.1 eV of the edge, that vertical distance falls to about 0.94 eV.", "The gap of these bands, 0.85 eV, is well under HSE06's with spin–orbit coupling, 2.00, so their edges may be other states than the real ones, or have other shapes.", "The remaining notes are on the crystal's structure and ground state.", "The crystal's relaxation began in space group P-1 with 12 atoms in the primitive cell, and ended within 0.03 Å of the higher symmetry of space group C2/m.", "At its size, the gap in r²SCAN+rVV10 is typically 20 to 40% too narrow, by our tests, and can be under half the real one."], "on_the_method": {"known_error": "We have no test on bands as narrow as its holes', whose masses depend strongly on the functional, and whose real carriers often hop as small polarons."}}, "run_times": {"this_property": ["r²SCAN+rVV10 single point with band energies, 5 runs (12 atoms, 80 k-points): from 10 s (bands at 85 k-points) to 36 s (bands at 320 k-points) on 16 vCPUs, summing to 1.7 min.", "BoltzTraP2, band interpolation and Boltzmann transport (12 atoms, 3 bands, 396 irreducible k-points): 7 s on 4 vCPUs (AMD EPYC).", "Together these used 28 vCPU-minutes."]}}